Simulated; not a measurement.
{"formula": "Hf3N4", "space_group": "C2/m", "property": "point defect", "of": {"defect": "interstitial N"}, "method": {"name": "r²SCAN supercell at one k-point, searched from several starting structures in PBEsol, relaxed in VASP, given its energies by single points in our DFT code, corrected for its size, and set against HSE06's band edges", "program": "VASP 6.6.1 for the supercells' structures, with our DFT code for their energies, our DFT code for the band edges and the permittivity, and pydefect 0.10.1 for the correction", "known_error": "This sort of defect wasn't checked systematically, but donors' levels deeper than 0.1 eV were 0.4 eV from measured ones on average, and anion vacancies' 0.6 eV; formation energies were 0.5 eV off for Schottky and Frenkel pairs, nearly all in halides, and a like calculation of neutral oxygen vacancies was 0.8 eV off. All those tests but the oxygen vacancies' had VASP's energies for the supercells, and not our DFT code's. The cells weren't relaxed again in our DFT code, which would usually change the energies only slightly. A capture's relaxation and emission peak are more sensitive to that."}, "notes": ["Charges from +3 to −3 were calculated, in a supercell of 63 atoms whose images lie 9.6 Å apart. There, at one mean-value k-point, away from Γ, VASP relaxed 28 defect structures with PBEsol, and then, with r²SCAN, the best at each charge that the defect held. A relaxation stops, often at its first step in the second functional, once it is predicted to gain under 4 meV more in the first or 8 meV in the second, and that gain is counted. One that runs out of steps may have up to 50 meV left. The size correction (after Kumagai and Oba) uses a static permittivity of 31 to 64 by axis.", "N₂ is taken as no richer than at 1000 K and 1 bar, and all else is at 0 K.", "The remaining notes are on the crystal's structure and ground state.", "The gap in r²SCAN is typically 20 to 30% too narrow, by our tests."], "structure": {"cell": {"a": 10.579, "b": 3.201, "c": 5.631, "beta": 105.48}, "sites": [["Hf", "2a", 0, 0, 0], ["Hf", "4i", 0.2272, 0, 0.7262], ["N", "4i", 0.1547, 0, 0.3401], ["N", "4i", 0.3799, 0, 0.1098]], "relaxed_in": "r²SCAN", "starting_structure": "a calculated one from the Open Quantum Materials Database"}, "values": {"host_band_gap_eV": 1.89, "stable_charges": [3, 2, 1, 0, -1], "further_charges_may_be_stable": true, "transition_levels": [{"charges": "+3/+2", "above_valence_band_eV": 0.34, "below_conduction_band_eV": 1.54}, {"charges": "+2/+1", "above_valence_band_eV": 0.91, "below_conduction_band_eV": 0.98}, {"charges": "+1/0", "above_valence_band_eV": 0.94, "below_conduction_band_eV": 0.94}, {"charges": "0/-1", "above_valence_band_eV": 1.78, "below_conduction_band_eV": 0.1}], "formation_energy_with_fermi_level_at_valence_band_top_eV": {"+3": 1.2, "+2": 1.54, "+1": 2.45, "0": 3.39, "-1": 5.17, "-2": 7.44, "-3": 9.58}, "formation_energy_with_fermi_level_in_mid_gap_eV": 3.39, "growth_for_these_energies": {"favours_the_defect": "most", "chemical_potentials_from_elements_at_0_K_eV": {"N": -1.03}, "in_equilibrium_with": ["N₂ gas at 1000 K and 1 bar"]}, "opposite_growth": {"chemical_potentials_from_elements_at_0_K_eV": {"N": -1.52}, "in_equilibrium_with": ["solid Hf₇N₈ from OQMD"], "adds_to_formation_energy_eV": 0.49}, "unpaired_electrons": {"+3": 0, "+2": 1, "+1": null, "0": 1, "-1": 0}, "capture_of_a_carrier": {"charge_before": 1, "captures": "electron", "zero_phonon_line_eV": 0.94, "relaxation_energy_eV": null, "mean_phonon_energy_meV": null, "huang_rhys_factor": null, "classical_barrier_to_nonradiative_capture_eV": null, "emission_peak_if_radiative_eV": null, "emission_width_at_300_K_eV": null}}, "ground_state": {"method": "r²SCAN", "program": "our DFT code", "energy_above_hull_meV_per_atom": 0, "magnetic_order": "none"}, "notes_on_the_results": {"notes": ["Aligned by the mean electrostatic potential, HSE06's valence-band top lies 0.43 eV below r²SCAN's, and its conduction-band bottom 0.12 eV above r²SCAN's, whose gap is 1.33 eV with the supercell's settings. These values leave out spin–orbit coupling, which hardly changes the ground state's gap. Unless it is said below, a deep level stays put while those edges move, so its depth changes by that edge's shift.", "The formation energies and levels are from single points in our DFT code with r²SCAN, at the same k-point, on the structures that VASP relaxed: the perfect cell's and the defect's at charges of +3, +2, +1, 0, −1, −2 and −3. The elements' energies are our DFT code's too, as the chemical potentials are. The structures, the spins, the orbitals that decide which states count and the relaxation that follows a capture are VASP's. So are r²SCAN's own gap and band edges above.", "At a charge of −1, it has 1 N at 1.38 Å. At a charge of 0, with one unpaired electron and 61% of the atoms' spin on one N, it has 1 N at 1.39 Å. At a charge of +1, it has 1 N at 1.28 Å. At a charge of +2, with one unpaired electron and 64% of the atoms' spin on two N, it has 1 N at 1.20 Å. At a charge of +3, it has 2 N at 1.32 to 1.39 Å.", "At a charge of −3 it or the atoms near it can rearrange, but the best such structure that was found misses being stable by 0.64 eV where it comes nearest: it has 1 N at 1.42 Å.", "From its element at 0 K, whatever else that would form, it costs 1.03 eV less.", "At a charge of +1 the defect can capture an electron from the conduction-band bottom, which frees 0.94 eV. The energy that the atoms then give to phonons is too sensitive to the small forces that were left on the initial structure, so it isn't given, and nor is what follows from it. Any error in HSE06's gap passes into these energies.", "The spin isn't settled, since with two unpaired electrons the charge of +1 lies only about 0.07 eV higher than with none. The search stops at a charge of +3, though the defect has more electrons to lose. So a level may be missing, and the formation energy too high where the Fermi level is low.", "At a charge of −2, where it isn't stable, the last carriers may be the band's own, which only so small a cell holds near the defect. The level (+3/+2) lies inside r²SCAN's own valence band, and would leave the gap if it moved with that edge to HSE06's. The level (0/−1) lies inside r²SCAN's own conduction band, and would leave the gap if it moved with that edge to HSE06's. The level (0/−1) lies so near the conduction-band bottom that the charge −1 may not be stable. The charge +1 is stable by only 0.02 eV, which is within this method's error, so it may not be stable at all. Each charge's spin was chosen at a k-point that splits degenerate levels, and in PBEsol unless another came close there, so a higher one may be the true one. Only its likeliest places were calculated, so a lower one may have been missed. Only the nearest neighbours are listed, so longer bonds may be left out."]}, "run_times": {"this_property": ["Our DFT code, r²SCAN single point (7 atoms, 108 k-points): 7 s on 4 vCPUs (Intel Xeon).", "Our DFT code, HSE06 single point with band energies (7 atoms, 196 k-points, bands at 4 k-points): 2.3 min on 16 vCPUs (Intel Xeon).", "Our DFT code, r²SCAN single point with band energies (7 atoms, 225 k-points, bands at 4 k-points): 10 s on 4 vCPUs (Intel Xeon).", "Our DFT code, r²SCAN DFPT Γ-point phonons, permittivity and Born charges with their ground state (7 atoms, 240 k-points, further k-points of its own for the field's response): 59 s on 16 vCPUs (AMD EPYC).", "pydefect, finite-size charge corrections, 34 runs: 2 to 5 s each on 4 vCPUs (Intel Xeon), summing to 97 s.", "Our DFT code, r²SCAN single point, 8 runs (1 k-point): from 21 s (64 atoms, charged cell) to 61 s (63 atoms) on 4 vCPUs (Intel Xeon), summing to 5.1 min.", "Its runs, timed or not, include those on the perfect crystal, and any on an element, but not those behind its hull of competing phases."]}}